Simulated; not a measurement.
{"formula": "NbC", "space_group": "Fm-3m", "property": "the elastic constants, and the bulk, shear and Young's moduli", "method": {"name": "small strains, starting from the crystal as relaxed in r²SCAN+rVV10", "program": "our DFT code", "run_in": "r²SCAN+rVV10", "as_run": ["Our DFT code strained the relaxed crystal, in r²SCAN+rVV10."], "in_general": "The cell is strained slightly along each independent direction, its atoms are relaxed, and the elastic constants are read from the stresses, in the ground state's own method and magnetic order. The moduli are Hill's means for a dense polycrystal at 0 K. They say how a perfect crystal gives at first, and nothing of when it yields or breaks. Our DFT code, VASP or ABINIT gives the forces and stresses, and our own scripts fit the constants to them. Outside our DFT code they also relax the atoms, and they correct VASP's stress for its cutoff."}, "notes": ["Our DFT code strained the relaxed crystal, in r²SCAN+rVV10."], "structure": {"cell": {"a": 4.475}, "sites": [["Nb", "4a", 0, 0, 0], ["C", "4b", 0.5, 0.5, 0.5]], "relaxed_in": "r²SCAN+rVV10", "starting_structure": "a measured one from the Crystallography Open Database"}, "values": {"bulk_modulus_in_GPa": 317, "shear_modulus_in_GPa": 218, "Young's_modulus_in_GPa": 532}, "notes_on_the_results": {"notes": ["Elastic constants in GPa (atoms relaxed under strains of about 2%): C₁₁ = 694, C₁₂ = 129, C₄₄ = 183.", "A polycrystal, by Hill's mean: bulk modulus 317 GPa, shear modulus 218 GPa, Young's modulus 532 GPa, Poisson's ratio 0.22."]}, "run_times": {"this_calculation": ["Our DFT code, r²SCAN+rVV10 relaxation in a fixed cell for the elastic constants, 2 runs (2 atoms, 26×26×26 k-mesh, 1 step): 5 to 6 s each on 16 vCPUs (AMD EPYC)."]}}